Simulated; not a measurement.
{"material": "Zr₂Pd on AlGaAs₂(110)", "family": "metallic compounds on III–V and II–VI semiconductors", "design": {"semiconductor": "AlGaAs2", "face": "(110)", "contact": "Zr2Pd"}, "name": "Zr₂Pd on AlGaAs₂(110)", "semiconductor": "AlGaAs2", "semiconductor_face": "(110)", "contact": "Zr2Pd", "contact_structure": "relaxed from COD 1522408", "contact_space_group": "I4/mmm", "spin": "none, so any magnetic order is left out", "terminating_element": null, "segregated_element": null, "method": "Periodic cells of alternating semiconductor and contact, each with two interfaces and its own orientation of the contact, which takes the strain. The learned potential PET-MAD chose each cell's endings and arrangement. Our DFT code then relaxed all but the semiconductor's middle in r²SCAN (PAW, 480 eV). A barrier joins r²SCAN's Fermi level to the bulk's HSE06 band edges through the electrostatic potential in that middle, with spin–orbit coupling in the valence edge. It and the interface energy are means of the cell's two interfaces. The interface energy is against the bulk semiconductor and the strained contact, whose strain energy is the learned potential's, at the chemical potentials given, which are in the middle of any range that is left free, and against the pure element for any added atoms. That with no reservoir has each cell at the potentials that favour it least, of those that the two crystals allow with the difference between the two mixed elements held as given. A relaxation has settled once its forces are under 0.12 eV/Å and the next step promises under 0.03 eV, or once they are under 0.35 eV/Å and two steps have gained under 0.03 eV.", "check_against_measurements": {"summary": "This method failed its comparison with measurements on such contacts. Against 47 published barriers of cleanly laid contacts on III–V crystals, nearly all pure metals and two on an antimony-covered face, it was 0.30 eV off (root mean square), and 0.19 eV too low on average. The difference between two contacts on one crystal was 0.22 eV off, which is worse than the 0.17 eV of predicting none, though the difference between two semiconductors under one metal did beat that. These compounds, the ordered alloys and interface energies are unchecked. So these values are this method's, and aren't known to be a real contact's.", "properties": {}}, "notes": ["arsenic's chemical potential is against its layers as r²SCAN relaxed them, which lie much further apart than in grey arsenic", "every interface is clean and at 0 K; the search lets the outer 3 to 4 Å of each crystal mix, which for a reactive metal can take up most or all of the contact, as that may be only 11 Å thick", "the search is short and can miss the lowest arrangement, and the barriers have no image lowering or band bending", "the k-mesh is shifted to leave out the zone's centre, so states at a band's very edge aren't sampled; a negative barrier means that the Fermi level lies in the band, and its size is rough", "VASP supplied the band edges' small steps from the k-mesh to the true extrema, and the spin–orbit shift", "the two mixed elements' chemical potentials differ as the energies of formation of AlAs and GaAs do, or as nearly as the contact allows", "AlGaAs₂ is an ordered crystal, which stands for the alloy with equal parts", "a parent compound's calculated gap is 0.2 to 0.4 eV too narrow, so this crystal's is probably narrower than the real alloy's"], "caution": "Some of these results are doubtful; see the notes after them.", "electron_barrier_eV": 0.59, "hole_barrier_eV": 1.15, "hse06_band_gap_eV": 1.74, "interface_energy_J_per_m2": -0.06, "interface_energy_with_no_reservoir_J_per_m2": 0.17, "values_are": "means over the cells", "cells_without_a_result": 0, "barrier_standard_error_eV": 0.1, "barrier_standard_error_is": "from the 0.14 eV by which such a contact's cells usually scatter", "chemical_potentials_against_the_elements_eV": {"Al": -0.79, "Ga": -0.45, "As": -0.45, "Zr": -0.38, "Pd": -0.75}, "cells": [{"contact_face": "(001)", "contact_strains_percent": [4.2, -1.7], "area_angstrom2": 68.3, "formula": "Al15As39Ga18Pd18Zr36", "electron_barrier_eV": 0.51, "hole_barrier_eV": 1.23, "interface_energy_J_per_m2": -0.12, "depth_of_the_deepest_atom_whose_bonding_differs_from_the_bulks_angstrom": 3.8, "k_mesh": [4, 4, 1], "largest_force_eV_per_angstrom": 0.104, "relaxation_settled": true, "thickest_mixed_layer_angstrom": 3.0, "contact_atoms": 54, "contact_atoms_over_3.6_angstrom_from_the_semiconductors": 27, "structure_from_the_learned_potential": {"lattice_angstrom": [[4.015, 5.667, 0.0], [-8.029, 5.667, 0.0], [-3.532, 2.022, 39.549]], "species": ["Pd", "Pd", "Pd", "Pd", "Pd", "Pd", "As", "Zr", "Zr", "As", "Zr", "Zr", "As", "Zr", "Ga", "Zr", "Zr", "As", "As", "As", "Ga", "Ga", "As", "Al", "Al", "Al", "As", "As", "Ga", "As", "Ga", "As", "Ga", "As", "Al", "Al", "Al", "As", "As", "As", "Ga", "As", "Ga", "As", "Ga", "As", "Al", "Al", "Al", "As", "As", "As", "Ga", "As", "Ga", "As", "Ga", "As", "Al", "Al", "Al", "As", "As", "As", "Ga", "As", "Ga", "As", "Ga", "As", "As", "As", "As", "Al", "Al", "Al", "Ga", "Ga", "As", "As", "Ga", "As", "As", "As", "Zr", "Zr", "Zr", "Zr", "Zr", "As", "Pd", "Pd", "Pd", "Pd", "Pd", "Pd", "Zr", "Zr", "Zr", "Zr", "Zr", "Zr", "Zr", "Zr", "Zr", "Zr", "Zr", "Zr", "Pd", "Pd", "Pd", "Pd", "Pd", "Pd", "Zr", "Zr", "Zr", "Zr", "Zr", "Zr", "Zr", "Zr", "Zr", "Zr", "Zr", "Zr"], "cartesian_positions_angstrom": [[1.532, 3.997, -15.204], [-4.348, 7.85, -14.836], [-1.701, 5.958, -14.641], [-3.536, 3.296, -14.617], [-1.489, 1.491, -13.919], [-5.745, 5.452, -14.063], [-2.228, 8.628, -13.56], [-4.444, 10.31, -13.291], [1.21, 2.183, -13.115], [0.747, 4.908, -13.045], [-1.58, 3.712, -12.201], [-0.254, 7.285, -12.167], [-4.127, 4.475, -12.224], [-3.972, 7.198, -12.054], [-0.479, 1.013, -11.362], [-2.491, 10.21, -10.918], [2.013, 4.359, -10.552], [-6.114, 7.224, -10.316], [1.625, 7.34, -10.131], [-2.085, 7.466, -10.076], [-0.68, 5.255, -10.096], [-3.18, 5.126, -10.006], [-4.066, 10.055, -8.262], [-2.029, 2.809, -8.002], [-5.948, 8.426, -8.055], [-2.121, 8.586, -7.937], [0.048, 4.204, -8.001], [-4.046, 4.218, -7.936], [-4.015, 5.667, -6.022], [-2.007, 7.089, -6.022], [4.015, 5.667, -6.022], [-6.022, 7.089, -6.022], [0.0, 5.667, -6.022], [-2.007, 1.422, -6.022], [-2.007, 8.5, -4.015], [2.007, 2.833, -4.015], [-2.007, 2.833, -4.015], [-4.015, 4.245, -4.015], [-4.015, 9.911, -4.015], [0.0, 4.245, -4.015], [-4.015, 5.667, -2.007], [-2.007, 7.089, -2.007], [4.015, 5.667, -2.007], [-6.022, 7.089, -2.007], [0.0, 5.667, -2.007], [-2.007, 1.422, -2.007], [-2.007, 8.5, 0.0], [-6.022, 8.5, 0.0], [-2.007, 2.833, 0.0], [-4.015, 4.245, 0.0], [-4.015, 9.911, 0.0], [0.0, 4.245, 0.0], [-4.015, 5.667, 2.007], [-2.007, 7.089, 2.007], [4.015, 5.667, 2.007], [-6.022, 7.089, 2.007], [0.0, 5.667, 2.007], [-2.007, 1.422, 2.007], [-2.007, 8.5, 4.015], [-6.022, 8.5, 4.015], [-2.007, 2.833, 4.015], [-4.015, 4.245, 4.015], [-4.015, 9.911, 4.015], [0.0, 4.245, 4.015], [-4.015, 5.667, 6.022], [-2.007, 7.089, 6.022], [4.015, 5.667, 6.022], [-6.022, 7.089, 6.022], [0.0, 5.667, 6.022], [-2.007, 1.422, 6.022], [-4.041, 4.074, 7.903], [0.014, 4.211, 7.998], [-4.018, 10.012, 8.102], [-5.956, 8.518, 8.036], [-2.122, 8.482, 8.028], [-1.977, 2.742, 8.101], [-0.056, 5.84, 9.774], [-4.07, 5.386, 9.855], [-2.215, 7.067, 10.059], [-5.897, 7.154, 10.084], [-3.856, 11.23, 10.274], [1.898, 7.29, 10.353], [0.089, 4.477, 11.837], [-4.8, 4.118, 12.018], [-4.04, 6.638, 12.321], [0.699, 1.895, 12.366], [-0.835, 7.09, 12.434], [2.537, 5.212, 12.434], [-2.238, 3.451, 12.443], [-3.548, 9.17, 13.065], [2.46, 7.223, 14.331], [-5.463, 8.019, 14.301], [0.189, 4.079, 14.377], [-7.086, 5.6, 14.341], [-2.26, 5.734, 14.398], [-4.06, 3.334, 14.509], [-2.644, 8.405, 15.538], [0.06, 6.563, 15.843], [2.697, 4.725, 15.832], [-4.696, 5.697, 15.789], [-1.957, 3.705, 16.142], [0.617, 1.915, 16.112], [-4.911, 8.025, 17.823], [-2.355, 6.186, 17.851], [0.398, 4.279, 18.007], [-2.97, 10.76, 17.868], [-0.405, 8.95, 17.86], [2.326, 6.992, 18.006], [0.879, 1.832, 19.578], [-4.652, 5.714, 19.49], [-2.077, 3.879, 19.57], [2.813, 4.53, 19.644], [-2.724, 8.441, 19.685], [-0.14, 6.635, 19.624], [-4.971, 7.938, 21.391], [-2.4, 6.126, 21.326], [0.364, 4.195, 21.196], [-2.934, 10.823, 21.342], [-0.393, 9.028, 21.202], [2.422, 7.041, 21.059], [0.634, 1.87, 23.251], [-4.658, 5.567, 23.62], [-2.037, 3.574, 23.146], [2.662, 4.77, 23.248], [-2.714, 8.512, 23.491], [0.159, 6.67, 23.022]]}, "structure_relaxed_in_r2scan": {"lattice_angstrom": [[4.015, 5.667, 0.0], [-8.029, 5.667, 0.0], [-3.473, 1.942, 39.519]], "species": ["Pd", "Pd", "Pd", "Pd", "Pd", "Pd", "As", "Zr", "Zr", "As", "Zr", "Zr", "As", "Zr", "Ga", "Zr", "Zr", "As", "As", "As", "Ga", "Ga", "As", "Al", "Al", "Al", "As", "As", "Ga", "As", "Ga", "As", "Ga", "As", "Al", "Al", "Al", "As", "As", "As", "Ga", "As", "Ga", "As", "Ga", "As", "Al", "Al", "Al", "As", "As", "As", "Ga", "As", "Ga", "As", "Ga", "As", "Al", "Al", "Al", "As", "As", "As", "Ga", "As", "Ga", "As", "Ga", "As", "As", "As", "As", "Al", "Al", "Al", "Ga", "Ga", "As", "As", "Ga", "As", "As", "As", "Zr", "Zr", "Zr", "Zr", "Zr", "As", "Pd", "Pd", "Pd", "Pd", "Pd", "Pd", "Zr", "Zr", "Zr", "Zr", "Zr", "Zr", "Zr", "Zr", "Zr", "Zr", "Zr", "Zr", "Pd", "Pd", "Pd", "Pd", "Pd", "Pd", "Zr", "Zr", "Zr", "Zr", "Zr", "Zr", "Zr", "Zr", "Zr", "Zr", "Zr", "Zr"], "cartesian_positions_angstrom": [[1.463, 4.035, -15.174], [-4.379, 7.914, -14.888], [-1.634, 6.099, -14.721], [-3.54, 3.314, -14.644], [-1.415, 1.578, -13.993], [-5.679, 5.502, -14.064], [-2.261, 8.696, -13.516], [-4.369, 10.42, -13.322], [1.273, 2.245, -13.057], [0.877, 5.006, -13.004], [-1.454, 3.756, -12.187], [-0.268, 7.337, -12.164], [-4.021, 4.498, -12.179], [-3.964, 7.199, -12.076], [-0.436, 1.093, -11.358], [-2.424, 10.323, -10.93], [2.034, 4.436, -10.53], [-6.034, 7.294, -10.292], [1.625, 7.342, -10.128], [-2.089, 7.536, -10.096], [-0.674, 5.315, -10.046], [-3.166, 5.207, -9.949], [-4.052, 10.088, -8.24], [-2.032, 2.819, -8.012], [-5.933, 8.456, -8.044], [-2.145, 8.594, -7.937], [0.044, 4.192, -7.973], [-4.064, 4.205, -7.924], [-4.015, 5.667, -6.022], [-2.007, 7.089, -6.022], [4.015, 5.667, -6.022], [-6.022, 7.089, -6.022], [0.0, 5.667, -6.022], [-2.007, 1.422, -6.022], [-2.007, 8.5, -4.015], [2.007, 2.833, -4.015], [-2.007, 2.833, -4.015], [-4.015, 4.245, -4.015], [-4.015, 9.911, -4.015], [0.0, 4.245, -4.015], [-4.015, 5.667, -2.007], [-2.007, 7.089, -2.007], [4.015, 5.667, -2.007], [-6.022, 7.089, -2.007], [0.0, 5.667, -2.007], [-2.007, 1.422, -2.007], [-2.007, 8.5, 0.0], [-6.022, 8.5, 0.0], [-2.007, 2.833, 0.0], [-4.015, 4.245, 0.0], [-4.015, 9.911, 0.0], [0.0, 4.245, 0.0], [-4.015, 5.667, 2.007], [-2.007, 7.089, 2.007], [4.015, 5.667, 2.007], [-6.022, 7.089, 2.007], [0.0, 5.667, 2.007], [-2.007, 1.422, 2.007], [-2.007, 8.5, 4.015], [-6.022, 8.5, 4.015], [-2.007, 2.833, 4.015], [-4.015, 4.245, 4.015], [-4.015, 9.911, 4.015], [0.0, 4.245, 4.015], [-4.015, 5.667, 6.022], [-2.007, 7.089, 6.022], [4.015, 5.667, 6.022], [-6.022, 7.089, 6.022], [0.0, 5.667, 6.022], [-2.007, 1.422, 6.022], [-4.039, 4.083, 7.894], [0.015, 4.223, 7.998], [-4.013, 9.994, 8.06], [-5.965, 8.524, 8.039], [-2.11, 8.466, 8.05], [-1.969, 2.766, 8.118], [-0.067, 5.824, 9.816], [-4.122, 5.445, 9.823], [-2.219, 7.052, 10.052], [-5.964, 7.169, 10.063], [-3.888, 11.205, 10.225], [1.928, 7.296, 10.336], [0.111, 4.553, 11.962], [-4.656, 4.097, 11.964], [-4.132, 6.662, 12.362], [0.695, 1.924, 12.356], [-0.908, 7.102, 12.46], [2.627, 5.153, 12.47], [-2.177, 3.372, 12.452], [-3.422, 9.162, 13.057], [2.536, 7.193, 14.394], [-5.425, 8.067, 14.329], [0.257, 4.141, 14.527], [-6.997, 5.635, 14.326], [-2.259, 5.727, 14.403], [-4.072, 3.36, 14.536], [-2.624, 8.437, 15.589], [0.095, 6.592, 15.84], [2.77, 4.751, 15.868], [-4.66, 5.717, 15.844], [-1.95, 3.723, 16.129], [0.687, 1.899, 16.123], [-4.876, 8.066, 17.848], [-2.284, 6.214, 17.838], [0.445, 4.314, 17.966], [-2.944, 10.768, 17.9], [-0.368, 8.932, 17.842], [2.333, 7.007, 17.988], [0.891, 1.86, 19.548], [-4.592, 5.742, 19.437], [-2.01, 3.901, 19.525], [2.813, 4.527, 19.65], [-2.748, 8.385, 19.744], [-0.149, 6.604, 19.611], [-4.983, 7.943, 21.386], [-2.394, 6.077, 21.306], [0.358, 4.18, 21.211], [-2.926, 10.824, 21.322], [-0.361, 9.02, 21.138], [2.432, 7.06, 21.022], [0.672, 1.865, 23.246], [-4.65, 5.547, 23.529], [-2.05, 3.513, 23.184], [2.685, 4.829, 23.238], [-2.669, 8.505, 23.424], [0.106, 6.656, 22.968]]}}, {"contact_face": "(101)", "contact_strains_percent": [0.2, -3.6], "area_angstrom2": 91.0, "formula": "Al26As57Ga28Pd19Zr37", "electron_barrier_eV": 0.66, "hole_barrier_eV": 1.08, "interface_energy_J_per_m2": 0.0, "rough_electron_barriers_at_the_semiconductors_upper_and_lower_faces_from_the_field_in_its_middle_eV": [0.76, 0.57], "k_mesh": [4, 4, 1], "largest_force_eV_per_angstrom": 0.086, "relaxation_settled": true, "thickest_mixed_layer_angstrom": 1.9, "contact_atoms": 56, "contact_atoms_over_3.6_angstrom_from_the_semiconductors": 21, "structure_from_the_learned_potential": {"lattice_angstrom": [[8.029, 5.667, 0.0], [-8.029, 5.667, 0.0], [1.97, -3.408, 39.522]], "species": ["Zr", "Zr", "Zr", "Zr", "Zr", "Zr", "Zr", "Zr", "Zr", "Zr", "As", "Pd", "Pd", "Pd", "Pd", "Al", "Al", "Zr", "Zr", "As", "As", "Zr", "As", "As", "As", "As", "As", "Ga", "As", "Ga", "Ga", "Ga", "Al", "Al", "Al", "Al", "As", "As", "As", "As", "Ga", "As", "Ga", "As", "Ga", "As", "Ga", "As", "Al", "Al", "Al", "Al", "As", "As", "As", "As", "Ga", "As", "Ga", "As", "Ga", "As", "Ga", "As", "Al", "Al", "Al", "Al", "As", "As", "As", "As", "Ga", "As", "Ga", "As", "Ga", "As", "Ga", "As", "Al", "Al", "Al", "Al", "As", "As", "As", "As", "Ga", "As", "Ga", "As", "Ga", "As", "Ga", "As", "As", "As", "As", "As", "Al", "Al", "Al", "Al", "Ga", "Ga", "Ga", "Ga", "As", "As", "As", "As", "As", "As", "Al", "As", "As", "Al", "Al", "Al", "Ga", "Ga", "Ga", "As", "Zr", "Ga", "Pd", "Zr", "Zr", "Zr", "As", "Pd", "As", "Pd", "Pd", "As", "Pd", "Zr", "Zr", "Zr", "Zr", "Zr", "Zr", "Zr", "Zr", "Zr", "Zr", "Pd", "Pd", "Pd", "Pd", "Pd", "Zr", "Zr", "Zr", "Zr", "Zr", "Zr", "Zr", "Zr", "Zr", "Zr", "Pd", "Pd", "Pd", "Pd", "Pd"], "cartesian_positions_angstrom": [[5.078, 7.355, -15.993], [-4.361, 7.438, -15.89], [1.905, 7.406, -15.877], [0.46, 1.734, -15.842], [-1.204, 7.454, -15.84], [-4.429, 4.005, -14.782], [-1.243, 3.896, -14.51], [5.195, 4.107, -14.572], [0.363, 9.88, -14.611], [1.991, 3.956, -14.28], [6.698, 6.416, -14.096], [-2.776, 6.218, -13.96], [-5.79, 6.339, -13.922], [3.459, 6.403, -13.863], [0.348, 6.347, -13.809], [-1.236, 8.025, -12.793], [-2.875, 2.247, -12.727], [2.045, 8.131, -12.384], [0.231, 1.748, -12.245], [3.888, 4.552, -12.209], [0.16, 4.387, -12.178], [-4.186, 7.631, -12.108], [-3.96, 4.474, -12.147], [0.225, 9.934, -11.902], [6.04, 7.164, -10.246], [-2.014, 7.185, -10.217], [-6.015, 7.126, -10.05], [-0.012, 5.65, -10.065], [2.024, 7.057, -9.952], [4.04, 5.654, -10.008], [-3.973, 5.611, -9.94], [-0.042, 11.275, -9.901], [-1.977, 2.787, -8.088], [-2.026, 8.447, -8.072], [2.005, 8.478, -8.008], [2.003, 2.858, -8.022], [-0.022, 4.242, -8.054], [4.041, 4.222, -8.031], [-3.995, 4.188, -8.003], [-0.017, 9.859, -7.969], [-4.015, 5.667, -6.022], [2.007, 7.089, -6.022], [8.029, 5.667, -6.022], [-2.007, 7.089, -6.022], [0.0, 5.667, -6.022], [-2.007, 1.422, -6.022], [4.015, 5.667, -6.022], [2.007, 1.422, -6.022], [2.007, 8.5, -4.015], [-2.007, 8.5, -4.015], [-2.007, 2.833, -4.015], [2.007, 2.833, -4.015], [-4.015, 4.245, -4.015], [0.0, 9.911, -4.015], [0.0, 4.245, -4.015], [4.015, 4.245, -4.015], [-4.015, 5.667, -2.007], [2.007, 7.089, -2.007], [8.029, 5.667, -2.007], [-2.007, 7.089, -2.007], [0.0, 5.667, -2.007], [-2.007, 1.422, -2.007], [4.015, 5.667, -2.007], [2.007, 1.422, -2.007], [2.007, 8.5, 0.0], [-2.007, 8.5, 0.0], [-2.007, 2.833, 0.0], [2.007, 2.833, 0.0], [-4.015, 4.245, 0.0], [0.0, 9.911, 0.0], [0.0, 4.245, 0.0], [4.015, 4.245, 0.0], [-4.015, 5.667, 2.007], [2.007, 7.089, 2.007], [8.029, 5.667, 2.007], [-2.007, 7.089, 2.007], [0.0, 5.667, 2.007], [-2.007, 1.422, 2.007], [4.015, 5.667, 2.007], [2.007, 1.422, 2.007], [2.007, 8.5, 4.015], [-2.007, 8.5, 4.015], [-2.007, 2.833, 4.015], [2.007, 2.833, 4.015], [-4.015, 4.245, 4.015], [0.0, 9.911, 4.015], [0.0, 4.245, 4.015], [4.015, 4.245, 4.015], [-4.015, 5.667, 6.022], [2.007, 7.089, 6.022], [8.029, 5.667, 6.022], [-2.007, 7.089, 6.022], [0.0, 5.667, 6.022], [-2.007, 1.422, 6.022], [4.015, 5.667, 6.022], [2.007, 1.422, 6.022], [4.005, 4.227, 7.984], [-0.002, 9.885, 8.028], [-4.022, 4.24, 8.035], [0.004, 4.234, 8.047], [-2.009, 8.493, 8.027], [1.996, 2.82, 8.035], [-2.008, 2.831, 8.031], [2.006, 8.479, 8.056], [4.002, 5.682, 9.935], [-4.024, 5.736, 9.98], [0.0, 11.306, 10.017], [0.003, 5.662, 10.042], [6.027, 7.06, 10.04], [-1.976, 7.085, 10.044], [-6.072, 7.091, 10.073], [2.006, 7.093, 10.121], [4.013, 4.103, 11.753], [-4.005, 4.382, 11.994], [-2.093, 2.868, 11.987], [-0.04, 9.879, 12.108], [-0.024, 4.319, 12.171], [2.106, 8.507, 12.159], [-2.011, 8.291, 12.182], [1.976, 2.667, 12.201], [0.15, 0.515, 13.744], [-0.549, 6.327, 13.935], [-3.166, 6.9, 14.079], [5.319, 7.17, 14.096], [3.808, 4.387, 14.299], [2.595, 7.059, 14.356], [-5.696, 7.199, 14.388], [-0.485, 3.145, 14.613], [-4.036, 4.04, 14.676], [0.545, 9.002, 14.724], [-2.112, 9.057, 15.572], [6.714, 5.757, 15.781], [1.847, 3.514, 15.895], [-1.975, 5.24, 15.855], [0.928, 5.885, 15.984], [-5.867, 5.171, 16.208], [3.826, 5.822, 16.564], [-4.084, 7.516, 16.898], [-2.504, 2.219, 17.052], [2.344, 8.017, 17.155], [0.661, 1.637, 17.285], [-0.85, 7.518, 17.279], [-0.688, 4.37, 18.148], [-3.984, 4.589, 18.205], [5.509, 4.407, 18.257], [0.585, 10.116, 18.307], [2.399, 4.368, 18.419], [0.898, 6.661, 19.266], [3.961, 6.756, 19.233], [-2.484, 6.592, 19.299], [-1.05, 1.002, 19.309], [-5.576, 6.607, 19.38], [0.752, 2.946, 20.566], [-4.042, 8.61, 20.573], [-2.445, 3.111, 20.465], [-0.881, 8.645, 20.502], [2.393, 8.772, 20.46], [-7.289, 5.469, 21.496], [-4.054, 5.528, 21.547], [5.519, 5.513, 21.401], [-0.825, 5.541, 21.446], [2.383, 5.505, 21.446], [0.84, 7.506, 22.601], [3.977, 7.532, 22.742], [-2.595, 7.352, 22.992], [-0.788, 1.751, 22.792], [-5.691, 7.316, 23.019]]}, "structure_relaxed_in_r2scan": {"lattice_angstrom": [[8.029, 5.667, 0.0], [-8.029, 5.667, 0.0], [2.02, -3.483, 39.47]], "species": ["Zr", "Zr", "Zr", "Zr", "Zr", "Zr", "Zr", "Zr", "Zr", "Zr", "As", "Pd", "Pd", "Pd", "Pd", "Al", "Al", "Zr", "Zr", "As", "As", "Zr", "As", "As", "As", "As", "As", "Ga", "As", "Ga", "Ga", "Ga", "Al", "Al", "Al", "Al", "As", "As", "As", "As", "Ga", "As", "Ga", "As", "Ga", "As", "Ga", "As", "Al", "Al", "Al", "Al", "As", "As", "As", "As", "Ga", "As", "Ga", "As", "Ga", "As", "Ga", "As", "Al", "Al", "Al", "Al", "As", "As", "As", "As", "Ga", "As", "Ga", "As", "Ga", "As", "Ga", "As", "Al", "Al", "Al", "Al", "As", "As", "As", "As", "Ga", "As", "Ga", "As", "Ga", "As", "Ga", "As", "As", "As", "As", "As", "Al", "Al", "Al", "Al", "Ga", "Ga", "Ga", "Ga", "As", "As", "As", "As", "As", "As", "Al", "As", "As", "Al", "Al", "Al", "Ga", "Ga", "Ga", "As", "Zr", "Ga", "Pd", "Zr", "Zr", "Zr", "As", "Pd", "As", "Pd", "Pd", "As", "Pd", "Zr", "Zr", "Zr", "Zr", "Zr", "Zr", "Zr", "Zr", "Zr", "Zr", "Pd", "Pd", "Pd", "Pd", "Pd", "Zr", "Zr", "Zr", "Zr", "Zr", "Zr", "Zr", "Zr", "Zr", "Zr", "Pd", "Pd", "Pd", "Pd", "Pd"], "cartesian_positions_angstrom": [[5.055, 7.392, -16.121], [-4.429, 7.438, -15.914], [1.882, 7.383, -15.811], [0.376, 1.756, -15.877], [-1.238, 7.462, -15.878], [-4.486, 4.002, -14.848], [-1.304, 3.867, -14.507], [5.176, 4.044, -14.586], [0.313, 9.861, -14.638], [1.971, 3.954, -14.216], [6.538, 6.486, -14.089], [-2.806, 6.247, -13.985], [-5.826, 6.346, -13.938], [3.759, 6.532, -13.8], [0.208, 6.389, -13.758], [-1.275, 8.073, -12.737], [-2.802, 2.345, -12.41], [2.002, 8.022, -12.459], [0.229, 1.75, -12.345], [3.81, 4.6, -12.192], [0.128, 4.385, -12.161], [-4.21, 7.68, -12.2], [-4.016, 4.508, -12.21], [0.298, 9.953, -11.917], [6.052, 7.122, -10.14], [-2.038, 7.196, -10.213], [-6.013, 7.146, -10.075], [-0.025, 5.678, -10.076], [2.023, 7.067, -9.952], [4.026, 5.651, -9.987], [-3.999, 5.632, -9.964], [0.029, 11.284, -9.902], [-1.975, 2.812, -8.065], [-2.035, 8.451, -8.078], [2.005, 8.489, -8.017], [1.997, 2.852, -8.036], [-0.016, 4.261, -8.044], [4.028, 4.22, -8.005], [-4.0, 4.209, -8.012], [-0.022, 9.863, -7.968], [-4.015, 5.667, -6.022], [2.007, 7.089, -6.022], [8.029, 5.667, -6.022], [-2.007, 7.089, -6.022], [0.0, 5.667, -6.022], [-2.007, 1.422, -6.022], [4.015, 5.667, -6.022], [2.007, 1.422, -6.022], [2.007, 8.5, -4.015], [-2.007, 8.5, -4.015], [-2.007, 2.833, -4.015], [2.007, 2.833, -4.015], [-4.015, 4.245, -4.015], [0.0, 9.911, -4.015], [0.0, 4.245, -4.015], [4.015, 4.245, -4.015], [-4.015, 5.667, -2.007], [2.007, 7.089, -2.007], [8.029, 5.667, -2.007], [-2.007, 7.089, -2.007], [0.0, 5.667, -2.007], [-2.007, 1.422, -2.007], [4.015, 5.667, -2.007], [2.007, 1.422, -2.007], [2.007, 8.5, 0.0], [-2.007, 8.5, 0.0], [-2.007, 2.833, 0.0], [2.007, 2.833, 0.0], [-4.015, 4.245, 0.0], [0.0, 9.911, 0.0], [0.0, 4.245, 0.0], [4.015, 4.245, 0.0], [-4.015, 5.667, 2.007], [2.007, 7.089, 2.007], [8.029, 5.667, 2.007], [-2.007, 7.089, 2.007], [0.0, 5.667, 2.007], [-2.007, 1.422, 2.007], [4.015, 5.667, 2.007], [2.007, 1.422, 2.007], [2.007, 8.5, 4.015], [-2.007, 8.5, 4.015], [-2.007, 2.833, 4.015], [2.007, 2.833, 4.015], [-4.015, 4.245, 4.015], [0.0, 9.911, 4.015], [0.0, 4.245, 4.015], [4.015, 4.245, 4.015], [-4.015, 5.667, 6.022], [2.007, 7.089, 6.022], [8.029, 5.667, 6.022], [-2.007, 7.089, 6.022], [0.0, 5.667, 6.022], [-2.007, 1.422, 6.022], [4.015, 5.667, 6.022], [2.007, 1.422, 6.022], [4.012, 4.237, 7.985], [0.002, 9.888, 8.015], [-4.016, 4.261, 8.035], [0.005, 4.242, 8.029], [-2.007, 8.493, 8.045], [2.002, 2.83, 8.037], [-2.007, 2.843, 8.029], [2.015, 8.49, 8.052], [4.009, 5.697, 9.94], [-4.02, 5.739, 10.012], [0.025, 11.326, 9.988], [-0.005, 5.66, 10.028], [6.044, 7.056, 10.01], [-1.974, 7.101, 10.072], [-6.055, 7.115, 10.068], [1.997, 7.085, 10.083], [4.018, 4.135, 11.758], [-3.995, 4.31, 11.954], [-2.07, 2.826, 11.981], [0.0, 9.939, 12.089], [-0.029, 4.328, 12.15], [2.079, 8.503, 12.107], [-1.993, 8.369, 12.207], [2.009, 2.689, 12.212], [0.223, 0.584, 13.705], [-0.494, 6.286, 13.926], [-3.084, 6.946, 14.145], [5.201, 7.282, 14.141], [3.924, 4.523, 14.324], [2.596, 7.162, 14.356], [-5.598, 7.221, 14.36], [-0.474, 3.158, 14.622], [-4.05, 4.158, 14.685], [0.498, 8.97, 14.687], [-2.078, 9.143, 15.667], [6.742, 5.834, 15.699], [1.912, 3.543, 15.81], [-1.955, 5.246, 15.847], [0.982, 5.868, 15.956], [-5.94, 5.204, 16.154], [3.854, 5.893, 16.582], [-4.09, 7.537, 16.91], [-2.488, 2.282, 17.039], [2.333, 8.051, 17.115], [0.697, 1.728, 17.287], [-0.88, 7.474, 17.256], [-0.707, 4.406, 18.192], [-4.004, 4.636, 18.179], [5.481, 4.429, 18.32], [0.5, 10.126, 18.237], [2.405, 4.374, 18.408], [0.977, 6.654, 19.143], [3.934, 6.889, 19.209], [-2.548, 6.629, 19.282], [-1.14, 1.101, 19.199], [-5.582, 6.64, 19.356], [0.71, 2.957, 20.546], [-4.064, 8.576, 20.616], [-2.481, 3.133, 20.456], [-0.848, 8.58, 20.432], [2.357, 8.795, 20.441], [-7.302, 5.516, 21.367], [-4.083, 5.558, 21.511], [5.521, 5.476, 21.3], [-0.846, 5.575, 21.377], [2.384, 5.473, 21.39], [0.862, 7.399, 22.616], [3.981, 7.443, 22.657], [-2.603, 7.284, 23.037], [-0.792, 1.684, 22.765], [-5.702, 7.259, 23.067]]}}], "notes_on_the_results": {"notes": ["in cell 1 the two interfaces together are rich in the semiconductor's anions, as the search could choose among a face's endings and add atoms; a real contact with fewer to draw on could have another barrier", "in all of its cells the two crystals have mixed, so the interface isn't abrupt: the barrier there is that of the mixed layer found, and not of the contact's own crystal and face, and the interface energy includes the heat of that reaction, as far as this thin cell and short search let it go", "the search could add or remove atoms at the chemical potentials given, as if from a reservoir, and the interface energy includes what that gained; had the two crystals been their only source, with pure elements left over or the alloy's proportions shifted, the same cells would give 0.17 J/m², or less if those elements reacted in turn"]}, "run_times": ["structure search with the learned potential PET-MAD, 3 runs (126 to 179 atoms): 669 to 852 s each on 16 vCPUs (AMD EPYC).", "r²SCAN relaxation in our DFT code, 2 runs (126 to 167 atoms): 231 to 581 s each on 16 vCPUs (AMD EPYC).", "r²SCAN single point in our DFT code (126 atoms): 1,374 s on 16 vCPUs (Intel Xeon).", "r²SCAN single point in our DFT code (167 atoms): 158 s on 60 vCPUs (AMD EPYC)."]}